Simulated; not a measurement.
{"formula": "YF3", "space_group": "P6_3/m", "property": "lattice thermal conductivity", "of": {"temperature_K": 300}, "method": {"name": "the phonons' Boltzmann equation with three-phonon, four-phonon and isotope scattering, and wave-like tunnelling between branches, on forces from r²SCAN", "program": "The DFT code, phono3py 4.13 and FourPhonon 1.3, with our own scripts for the force constants", "known_error": "In our test of r²SCAN near 300 K on 44 crystals that are bonded in three dimensions, it lay typically 13% above single crystals' measured values and 50% above polycrystals', and one in ten was off by a factor of 2."}, "notes": ["The conductivity is a mean over directions, for the perfect lattice as it is at 0 K, whether or not that survives to this temperature.", "The force constants were fitted to the forces in 108 randomly displaced supercells, with Born charges found by perturbation theory with r²SCAN.", "The strongest bonds set the cubic forces' share, which says little of a loosely held atom.", "The carriers' medians are weighted by the heat that each mode carries, and that of the free path needn't be the product of the other two. These medians follow whichever modes still carry the heat, so more scattering can raise them.", "Branches are counted from the lowest at each wavevector.", "The phonons' mesh has 1,377 wavevectors, and a listed mode's share of the heat is that of all its equivalent wavevectors together. The modes nearest Γ also stand for the longer waves that the mesh misses, so their shares, and those of the lowest frequencies, depend on the mesh.", "Tunnelling between branches is in the conductivity, and is left out of the shares of the heat and of the medians.", "Wavevectors q are in the reciprocal axes of the conventional cell.", "The remaining notes are on the crystal's structure and ground state.", "The gap of a halide in r²SCAN is typically 25 to 35% too narrow, by our tests."], "structure": {"cell": {"a": 5.872, "c": 3.576}, "sites": [["Y", "2c", "1/3", "2/3", 0.25], ["F", "6h", 0.4053, 0.0855, 0.25]], "relaxed_in": "r²SCAN", "starting_structure": "a calculated one from the Open Quantum Materials Database"}, "values": {"conductivity_W_per_m_K": 7.3, "conductivity_by_axis_W_per_m_K": {"a": 5.8, "b": 5.8, "c": 10}, "isotopically_pure_conductivity_W_per_m_K": 7.3, "conductivity_in_100_nm_grains_W_per_m_K": 5.2, "conductivity_by_axis_within_one_100_nm_grain_W_per_m_K": {"a": 3.9, "b": 3.9, "c": 7.9}, "frequency_below_which_heat_is_carried_in_100_nm_grains_cm-1": {"50%": 94, "90%": 239}, "percent_of_heat_by_the_lowest_three_branches_in_100_nm_grains": 77, "lattice_thermal_diffusivity_mm2_per_s": 2.8, "isochoric_heat_capacity_MJ_per_m3_K": 2.64, "heat_carriers": {"median_free_path_nm": 21, "median_speed_km_per_s": 3.0, "median_lifetime_ps": 6.7, "percent_of_heat_capacity_that_carries_half_the_heat": 1.7}, "frequency_below_which_heat_is_carried_cm-1": {"50%": 70, "90%": 187}, "percent_of_heat_by_frequency_cm-1": {"0 to 50": 34, "50 to 100": 32, "100 to 150": 18, "150 to 200": 8, "200 to 250": 2, "250 to 300": 3, "over 300": 4}, "percent_of_heat_by_branch": {"1": 27, "2": 24, "3": 33, "4": 4, "5": 3, "6": 1, "7 to 24": 9}, "modes_that_carry_the_most_heat": [{"branch": 3, "at": "q = (1/9, 0, 0)", "equivalent_wavevectors": 6, "frequency_cm-1": 34, "speed_km_per_s": 4.7, "lifetime_ps": 70, "percent_of_heat": 7.2}, {"branch": 3, "at": "q = (1/9, 0, 1/17)", "equivalent_wavevectors": 12, "frequency_cm-1": 51, "speed_km_per_s": 5.7, "lifetime_ps": 15, "percent_of_heat": 3.8}, {"branch": 2, "at": "q = (1/9, 0, 1/17)", "equivalent_wavevectors": 12, "frequency_cm-1": 27, "speed_km_per_s": 3.0, "lifetime_ps": 48, "percent_of_heat": 3.3}, {"branch": 1, "at": "q = (1/9, 0, 1/17)", "equivalent_wavevectors": 12, "frequency_cm-1": 24, "speed_km_per_s": 3.0, "lifetime_ps": 43, "percent_of_heat": 2.8}, {"branch": 1, "at": "q = (1/9, 0, 0)", "equivalent_wavevectors": 6, "frequency_cm-1": 16, "speed_km_per_s": 2.1, "lifetime_ps": 130, "percent_of_heat": 2.7}, {"branch": 2, "at": "q = (1/9, 0, 0)", "equivalent_wavevectors": 6, "frequency_cm-1": 25, "speed_km_per_s": 3.4, "lifetime_ps": 35, "percent_of_heat": 1.9}, {"branch": 3, "at": "q = (0, 0, 1/17)", "equivalent_wavevectors": 2, "frequency_cm-1": 35, "speed_km_per_s": 6.3, "lifetime_ps": 39, "percent_of_heat": 1.9}, {"branch": 3, "at": "q = (1/9, 0, 2/17)", "equivalent_wavevectors": 12, "frequency_cm-1": 79, "speed_km_per_s": 5.8, "lifetime_ps": 6.7, "percent_of_heat": 1.3}], "heat_capacity_weighted_anharmonic_linewidth_percent_of_frequency": 2.0, "cubic_forces_at_classical_thermal_displacements_percent_of_harmonic": 16, "four_phonon_percent_of_heat_carrying_phonons_scattering": 4, "tunnelling_percent_of_conductivity": 4}, "ground_state": {"method": "r²SCAN", "program": "dft", "energy_above_hull_meV_per_atom": 18, "magnetic_order": "none"}, "notes_on_the_results": {"notes": ["The conductivity would be 4% higher without four-phonon scattering, and 1% higher in the relaxation-time approximation.", "Our own correction for the longest sound waves, which phono3py's mesh samples poorly, gives 10% of the conductivity.", "The grains' walls are taken to scatter every phonon. The conductivity in grains includes 0.30 W/(m K) of tunnelling, which was calculated again with the walls' scattering added to the modes' widths. The values by axis within one grain include tunnelling.", "Tunnelling isn't calculated again for the mean values without four-phonon scattering and with one isotope of each element, but is held at 0.30 W/(m K).", "By the fitted force constants, the lowest optical mode at Γ is 156 cm⁻¹, moving the atoms mostly along c, with 96% of its kinetic energy on Y; and the lowest mode of the waves that double the cell, at M, is 47 cm⁻¹, moving the atoms mostly perpendicular to c, with 65% of its kinetic energy on Y and 35% on F. A mode can be low because its atoms are heavy, so these shares needn't show which atom is held most loosely.", "A separate calculation of its harmonic spectrum, by frozen waves, found no imaginary mode at its own wavevectors.", "The remaining notes are on the crystal's structure and ground state.", "The crystal lies 18 meV per atom above another structure of this formula, a measured one (COD 4124705) in space group Pnma."]}, "run_times": {"this_property": ["Drawing of randomly displaced supercells: 1 s on 4 vCPUs (AMD EPYC).", "r²SCAN single point, 112 runs: from 10 s (24 atoms, 12 k-points) to 29 s (40 atoms, 12 k-points) on 4 vCPUs (AMD EPYC), summing to 32 min.", "r²SCAN DFPT permittivity and Born charges with their ground state (8 atoms, 112 k-points, further k-points of its own for the field's response): 10 s on 4 vCPUs (AMD EPYC).", "phono3py and FourPhonon, phonon Boltzmann transport with three-phonon scattering and randomly sampled four-phonon processes, after a fit of force constants to given forces (8 atoms, 1,377 three-phonon q-points): 4.4 min on 16 vCPUs (Intel Xeon).", "Together these used 3.3 vCPU-hours."]}}